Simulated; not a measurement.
{"formula": "CaMg4Ga2", "space_group": "Cmmm", "property": "orbital make-up of the electronic states", "method": {"name": "r²SCAN, with Löwdin's projections of the states", "program": "our DFT code", "known_error": "In our tests on 61 crystals, our DFT code and VASP agreed within 0.05 eV on a centre and 1 point on a share nine times in ten, but another choice of orbitals often changes a share by 10 to 60% of itself, and typically moves a centre by 0.1 eV, or by 0.3 for an early metal's d and 0.7 for a metal's p."}, "notes": ["Our DFT code projects the states on free atoms' orbitals, made orthogonal by Löwdin's method, and our own script averages over energy, so counts and shares are approximate.", "A shell's centre is the mean energy of the middle 80% of its filled states, over all its element's atoms, and its marks are the means around their 10% and 90% points. Its count includes its share of the bonds, so a formally empty shell has one too.", "Energies are from the Fermi level, and states are counted down to −17 eV. A shell may have gaps between its marks, so its centre is a mean and needn't be a level. Weight in a distant band can pull a mark far out, and the centre too.", "Densities of states are of both spins, and are converged to about 5%, except beside narrow peaks and in dips. Those at the Fermi level are averaged over about 0.1 eV, so beside a steep edge they take in its tail.", "The empty d shell of Ca is projected on for the shares, and not for the counts.", "The d shell of Ca is wide enough to take in part of the neighbours' states, so its weight at the Fermi level can be too high."], "caution": "Some of these results are doubtful; see the notes after them.", "structure": {"cell": {"a": 4.452, "b": 16.022, "c": 4.456}, "sites": [["Ca", "2a", 0, 0, 0], ["Mg", "4i", 0, 0.3219, 0], ["Mg", "4j", 0, 0.1775, 0.5], ["Ga", "4j", 0, 0.4238, 0.5]], "relaxed_in": "r²SCAN", "starting_structure": "a calculated one from the Alexandria database"}, "values": {"filled_shells": {"Ga 4s": {"electrons_per_atom": 1.5, "centre_eV": -6.26, "lower_mark_eV": -8.1, "upper_mark_eV": -2.1}, "Ga 4p": {"electrons_per_atom": 3.4, "centre_eV": -2.04, "lower_mark_eV": -5.2, "upper_mark_eV": -0.4}}, "states_at_the_fermi_level_per_eV_per_atom": 0.36, "mean_states_per_eV_per_atom_in_ranges_from_the_fermi_level": {"−1.5 to 0 eV": 0.47, "−0.3 to 0 eV": 0.42, "0 to 0.3 eV": 0.35, "0 to 1.5 eV": 0.34}, "shares_at_the_fermi_level_percent": {"Ga 4p": 41, "Ca 3d": 13, "Ga 4s": 4, "the rest": 41}, "states_at_the_fermi_level_per_eV_per_atom_of_its_element": {"Ca 3d": 0.33, "Ga 4s": 0.056, "Ga 4p": 0.52}}, "ground_state": {"method": "r²SCAN", "program": "our DFT code", "energy_above_hull_meV_per_atom": 12, "magnetic_order": "none"}, "notes_on_the_results": {"notes": ["Within 1.5 eV of the Fermi level the density of states, per eV and atom and averaged over about 0.1 eV, is highest (0.53) at −0.40 eV. Within 1.5 eV of the Fermi level it is lowest (0.29) at +0.75 eV.", "The rest of the states lies in shells that aren't named, such as most elements' outer s, or in no orbital, as between the atoms. At the Fermi level it is so large that the named shells are a poor description. Most metals' empty p shells aren't projected on, so their neighbours' counts and shares take in part of that weight."]}, "run_times": {"this_property": ["Our DFT code, r²SCAN single point with density of states, 2 runs (7 atoms, 8×8×8 k-mesh, 15×15×15 k-mesh for the density of states): 20 to 23 s each on 16 vCPUs (AMD EPYC).", "Of these, the runs added for the analysis of the shells (methods run: r²SCAN) used 6.1 vCPU-minutes.", "Of these, the runs added for the analysis of the Fermi level (methods run: r²SCAN) used 5.3 vCPU-minutes.", "A calculation may also rest on runs that weren't added for it."]}}